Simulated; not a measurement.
{"material": "amorphous SiO₂/largely crystalline HfO₂ with an oxide layer of 50% Dy and 50% Zr, at 10.9×10¹⁴ cations/cm²", "family": "thinner and thicker dipole layers between amorphous silica and largely crystalline hafnia", "design": {"dopant": "Dy", "codopant": "Zr", "share": 50, "cations": 12}, "added_cations_1e14_per_cm2": {"Dy": 5.44, "Zr": 5.44}, "method": "Learned potentials made this structure. NEP89 quenched the two films, and PET-MAD relaxed them, and then, with every mass set to 25 u, melted the middle of the stack at 5000 K, held it at 3200 K for 4.5 ps, cooled it to 1400 K in 9 ps and then to 100 K, and relaxed it. r²SCAN in our DFT code at 500 eV (PAW, Γ point, dipole correction) then relaxed it for up to 12 steps, towards 0.12 eV/Å. Atoms tagged 0 stayed where the potentials put them, and those tagged 2 moved as one body. The undoped stacks' and crystalline oxides' values were calculated beforehand in our DFT code, with the same PAW files. A threshold shift is the vacuum step of a blank, which is the same stack with a layer of HfO₂, less this stack's. The learned potential is poor for open 4f shells, so it melted Y in place of Dy, and only the DFT relaxation tells the two apart. There Dy is trivalent, with its 4f electrons held in the core, so their levels are left out of the gap. The blank's layer has as many cations as this one. What HSE06 adds to the blank is taken from a blank with eight. No cell was tested for whether bonds still join the silica to the hafnia.", "check_against_measurements": "At this dose the method failed its check. With La, Al and Y, mean shifts from the blank were 0.37 V off, where predicting no shift gives 0.29, though the three came out in the measured order. From the stack with no layer, which wasn't the check's zero, they were 0.20 V off. The measured values were interpolated or scaled from other doses, and the other elements and quantities are unchecked at this one. Measured with Dy alone, in other stacks: about −0.25 V from a 1 nm cap, of which an unknown share reached the interface (Van Elshocht et al., Journal of Vacuum Science and Technology B 27, 209, 2009). No measured shift was compared for Zr.", "limits": "There is no silicon channel, gate metal or fixed charge, and the layer was put at the interface by hand. The potentials have no explicit long-range electrostatics. PET-MAD's energies favour large dipoles more than r²SCAN's do, so it probably exaggerates differences between layers. The slab's free faces can set its gap. The melt's height is fixed by an assumed volume for each oxide, which the added thickness mostly repeats.", "note": "This is one small glass. Its step scatters from glass to glass by 0.6 to 1.2 V, depending on the layer, so only the mean of many is a prediction. A state's shares are as our DFT code divides it among the atoms, and another division would give other shares.", "caution": "Some of these results are doubtful; see the notes after them.", "zero_of_the_shifts": "The blank only adds HfO₂ to HfO₂, which should shift nothing, yet its vacuum step lies 0.41 ± 0.05 V from that of the stack with no layer, for an unknown cause. So the zero of these shifts is unsure by about that much, and those from the blank were mostly more negative than the measured ones. This layer's mean shift is negative from the blank and positive from the stack with no layer, so the calculation doesn't show which way it moves a threshold.", "threshold_shift_of_all_cells_V": {"mean": -0.297, "standard_error": 0.068, "cells": 128, "mean_from_the_stack_with_no_layer": 0.113}, "r2SCAN": {"vacuum_step_hafnia_less_silica_eV": -1.329, "slab_gap_eV": 3.81, "highest_filled_state_shares": {"Si": 0.0, "O": 0.93, "Hf": 0.06, "Dy": 0.01, "Zr": 0.0}, "lowest_empty_state_shares": {"Si": 0.47, "O": 0.52, "Hf": 0.0, "Dy": 0.01, "Zr": 0.0}, "threshold_shift_V": -0.328, "largest_force_left_eV_per_angstrom": 0.08, "dopants": {"Dy": {"effective_coordination_number": 5.71, "oxygen_bond_angstrom": 2.273, "share_of_its_oxygens_on_Si": 0.29, "share_of_its_oxygens_on_Hf": 0.62}, "Zr": {"effective_coordination_number": 5.05, "oxygen_bond_angstrom": 2.064, "share_of_its_oxygens_on_Si": 0.23, "share_of_its_oxygens_on_Hf": 0.65}}, "Si_O_Si_bridges": 42, "oxygens_on_one_Si": 12, "O_O_bonds": 0}, "structure_from_the_learned_potentials": {"cell_angstrom": [10.5, 10.5, 31.0], "elements": "Si O Si Si Si O O O O Si O O Si O O O O O Si O O Si O O Si Si O Si O Si O O O O Si O O Si O Si O O O Si Si O Si Si Si O Si O O O Si O O O O O O O O Si O O O O O Si O O Hf O Hf O O O O O O Hf O O O Hf Hf O Hf O O Hf Hf Hf O O Hf O Hf O O Hf Hf Hf O Hf O O O Hf O O Hf Hf Hf O O O O O O Hf O O Hf O O O O O O O O O O Hf O O Hf Hf O O O O O O Dy O O Zr O O Zr O O Dy Dy Zr Dy O Dy O O Zr Zr O O O O O O O O Zr O O Dy", "tags": "000010011100010000011100110110011101101110000110110000111001101111001000221212122212212122222111211121122122221122122121122111222221111112111111111111111111111111111111111111111", "positions_angstrom": [[8.664, 9.329, 6.486], [10.185, 8.838, 6.425], [7.684, 6.596, 6.339], [7.259, 2.282, 8.765], [6.794, 8.366, 11.643], [2.057, 10.131, 6.407], [5.978, 1.662, 7.971], [3.062, 6.069, 11.785], [7.707, 0.946, 14.95], [2.756, 2.333, 9.414], [9.453, 3.037, 5.492], [3.985, 9.291, 7.882], [4.941, 5.082, 6.512], [2.388, 1.824, 10.875], [10.035, 4.465, 7.742], [1.264, 8.725, 8.471], [8.048, 9.364, 8.006], [1.68, 3.224, 8.539], [7.469, 8.053, 8.806], [5.739, 3.676, 14.91], [3.807, 7.087, 9.556], [4.113, 3.421, 14.674], [6.226, 5.941, 5.996], [8.746, 0.332, 5.876], [5.282, 4.286, 9.381], [4.383, 6.468, 10.928], [8.416, 2.32, 7.65], [10.328, 10.061, 12.434], [4.152, 3.175, 9.533], [5.539, 1.998, 6.426], [4.389, 0.881, 6.155], [0.836, 5.815, 12.807], [0.889, 9.854, 11.171], [7.717, 1.26, 9.907], [3.386, 0.126, 7.197], [9.204, 6.217, 17.755], [1.216, 7.466, 10.699], [2.026, 5.938, 6.36], [8.074, 8.695, 15.491], [7.5, 0.739, 11.408], [6.8, 3.721, 9.304], [6.88, 1.986, 5.503], [7.811, 8.13, 5.738], [4.512, 8.522, 9.184], [0.859, 4.606, 8.656], [3.314, 9.329, 10.29], [0.757, 1.123, 14.972], [1.22, 8.806, 6.849], [1.411, 6.013, 11.341], [5.315, 5.192, 10.725], [9.922, 4.499, 6.113], [8.8, 5.603, 5.717], [1.813, 5.718, 7.961], [5.887, 7.891, 8.665], [8.689, 8.034, 14.14], [0.81, 4.969, 10.252], [7.491, 8.033, 13.019], [4.932, 5.23, 8.116], [3.539, 5.602, 5.894], [6.843, 1.894, 12.27], [0.682, 0.667, 13.349], [0.9, 5.006, 5.596], [6.464, 9.948, 11.424], [1.696, 8.864, 10.066], [7.781, 7.974, 10.391], [8.864, 6.499, 14.638], [4.967, 3.49, 6.202], [1.839, 7.519, 6.107], [3.376, 9.055, 17.961], [8.409, 1.913, 6.079], [7.998, 6.759, 7.954], [3.024, 1.074, 8.44], [6.226, 5.282, 23.982], [7.338, 3.532, 23.691], [9.824, 10.448, 21.456], [10.059, 0.03, 23.494], [6.382, 8.361, 17.58], [7.668, 1.783, 25.505], [6.462, 1.659, 17.34], [4.859, 1.78, 25.457], [10.058, 3.525, 23.49], [3.562, 0.03, 25.08], [5.653, 7.174, 19.625], [2.089, 0.029, 23.688], [7.339, 0.035, 23.692], [0.631, 6.791, 17.393], [0.974, 1.78, 23.971], [0.293, 3.6, 19.86], [0.976, 8.78, 23.973], [2.417, 8.781, 25.503], [2.417, 1.782, 25.497], [8.814, 3.53, 25.078], [0.976, 5.278, 23.972], [4.414, 7.235, 17.786], [5.599, 3.336, 19.285], [7.701, 4.19, 16.86], [6.227, 8.784, 23.98], [8.595, 8.742, 20.848], [4.764, 6.847, 21.402], [8.747, 1.603, 21.192], [4.81, 0.033, 23.497], [9.924, 7.035, 21.397], [6.903, 8.803, 19.612], [8.813, 0.032, 25.08], [7.67, 5.281, 25.508], [10.141, 0.173, 17.813], [10.111, 1.781, 25.45], [4.86, 5.281, 25.456], [2.088, 7.03, 23.69], [6.223, 1.783, 23.981], [2.959, 9.134, 13.852], [0.62, 4.512, 17.209], [3.562, 7.029, 25.082], [3.56, 3.53, 25.08], [4.696, 0.244, 21.384], [10.056, 7.029, 23.49], [4.86, 8.78, 25.453], [1.452, 1.28, 18.019], [2.417, 5.28, 25.502], [8.189, 3.755, 19.764], [6.031, 1.787, 21.805], [8.816, 7.03, 25.081], [7.67, 8.786, 25.507], [2.942, 10.374, 20.402], [9.51, 3.699, 21.378], [0.412, 10.44, 19.779], [4.809, 7.03, 23.497], [10.112, 5.278, 25.446], [4.809, 3.53, 23.498], [2.089, 3.532, 23.685], [10.112, 8.775, 25.449], [0.77, 1.645, 21.825], [8.713, 5.528, 21.465], [8.204, 10.099, 18.363], [9.286, 2.019, 17.995], [9.272, 4.018, 18.147], [0.717, 5.337, 21.87], [7.338, 7.034, 23.697], [5.767, 3.589, 17.261], [5.034, 3.587, 21.232], [5.186, 10.274, 15.636], [5.894, 10.483, 19.774], [6.037, 5.265, 21.9], [5.71, 8.799, 21.739], [0.723, 2.731, 15.218], [0.52, 7.033, 19.684], [1.933, 5.251, 20.004], [3.876, 2.201, 13.662], [3.074, 7.551, 20.583], [1.885, 1.735, 20.117], [2.552, 6.416, 18.115], [8.954, 0.212, 11.918], [1.983, 2.947, 17.09], [0.633, 8.788, 21.871], [8.826, 3.666, 13.807], [10.429, 4.827, 14.516], [2.721, 6.821, 14.145], [1.949, 8.801, 19.52], [7.345, 1.716, 19.427], [3.579, 2.096, 21.224], [2.947, 0.626, 12.562], [2.664, 3.342, 18.937], [5.332, 7.627, 11.592], [6.98, 10.354, 16.423], [7.291, 2.612, 14.068], [2.262, 0.765, 15.464], [3.689, 5.064, 21.146], [3.242, 4.737, 14.434], [10.219, 0.27, 15.831], [3.954, 7.569, 15.841], [3.88, 3.061, 16.333], [9.961, 8.777, 13.371], [5.5, 5.633, 17.18], [3.423, 9.592, 15.811], [0.662, 8.792, 17.712], [1.036, 6.675, 15.483], [7.482, 6.573, 16.519]]}, "structure_after_r2SCAN": {"cell_angstrom": [10.5, 10.5, 31.0], "elements": "Si O Si Si Si O O O O Si O O Si O O O O O Si O O Si O O Si Si O Si O Si O O O O Si O O Si O Si O O O Si Si O Si Si Si O Si O O O Si O O O O O O O O Si O O O O O Si O O Hf O Hf O O O O O O Hf O O O Hf Hf O Hf O O Hf Hf Hf O O Hf O Hf O O Hf Hf Hf O Hf O O O Hf O O Hf Hf Hf O O O O O O Hf O O Hf O O O O O O O O O O Hf O O Hf Hf O O O O O O Dy O O Zr O O Zr O O Dy Dy Zr Dy O Dy O O Zr Zr O O O O O O O O Zr O O Dy", "tags": "000010011100010000011100110110011101101110000110110000111001101111001000221212122212212122222111211121122122221122122121122111222221111112111111111111111111111111111111111111111", "positions_angstrom": [[8.664, 9.329, 6.486], [10.185, 8.838, 6.425], [7.684, 6.596, 6.339], [7.259, 2.282, 8.765], [6.785, 8.404, 11.622], [2.057, 10.131, 6.407], [5.978, 1.662, 7.971], [3.091, 6.03, 11.764], [7.774, 1.051, 14.743], [2.755, 2.335, 9.41], [9.453, 3.037, 5.492], [3.985, 9.291, 7.882], [4.941, 5.082, 6.512], [2.382, 1.829, 10.861], [10.035, 4.465, 7.742], [1.264, 8.725, 8.471], [8.048, 9.364, 8.006], [1.68, 3.224, 8.539], [7.469, 8.053, 8.806], [5.751, 3.922, 14.74], [3.821, 7.076, 9.545], [4.146, 3.528, 14.554], [6.226, 5.941, 5.996], [8.746, 0.332, 5.876], [5.286, 4.282, 9.376], [4.405, 6.468, 10.914], [8.416, 2.32, 7.65], [10.322, 10.11, 12.308], [4.154, 3.176, 9.524], [5.539, 1.998, 6.426], [4.389, 0.881, 6.155], [0.858, 5.851, 12.775], [0.847, 9.872, 11.043], [7.726, 1.228, 9.855], [3.386, 0.126, 7.197], [9.222, 6.449, 17.653], [1.279, 7.478, 10.696], [2.026, 5.938, 6.36], [8.175, 8.833, 15.419], [7.472, 0.746, 11.357], [6.806, 3.72, 9.298], [6.88, 1.986, 5.503], [7.811, 8.13, 5.738], [4.512, 8.522, 9.184], [0.859, 4.606, 8.656], [3.342, 9.322, 10.271], [0.82, 1.234, 14.739], [1.22, 8.806, 6.849], [1.439, 6.019, 11.318], [5.337, 5.195, 10.711], [9.922, 4.499, 6.113], [8.8, 5.603, 5.717], [1.813, 5.718, 7.961], [5.887, 7.891, 8.665], [8.736, 8.132, 14.067], [0.804, 4.983, 10.242], [7.485, 8.138, 13.007], [4.932, 5.23, 8.116], [3.539, 5.602, 5.894], [6.835, 1.952, 12.164], [0.65, 0.776, 13.139], [0.9, 5.006, 5.596], [6.415, 9.972, 11.364], [1.723, 8.876, 10.046], [7.786, 7.988, 10.388], [8.852, 6.591, 14.57], [4.967, 3.49, 6.202], [1.839, 7.519, 6.107], [3.39, 9.251, 17.705], [8.409, 1.913, 6.079], [7.998, 6.759, 7.954], [3.024, 1.074, 8.44], [6.372, 5.531, 23.705], [7.484, 3.781, 23.414], [9.949, 10.679, 21.194], [10.205, 0.279, 23.217], [6.392, 8.613, 17.409], [7.815, 2.032, 25.228], [6.555, 1.856, 17.088], [5.006, 2.029, 25.18], [10.204, 3.774, 23.213], [3.708, 0.278, 24.804], [5.935, 7.312, 19.421], [2.236, 0.278, 23.412], [7.486, 0.283, 23.415], [0.64, 7.026, 17.181], [1.121, 2.028, 23.694], [0.357, 3.907, 19.558], [1.122, 9.028, 23.696], [2.564, 9.03, 25.226], [2.563, 2.031, 25.22], [8.96, 3.779, 24.802], [1.122, 5.527, 23.695], [4.408, 7.411, 17.723], [5.695, 3.5, 19.061], [7.73, 4.416, 16.686], [6.373, 9.033, 23.703], [8.752, 8.988, 20.636], [4.94, 7.054, 21.125], [8.872, 1.806, 20.941], [4.956, 0.281, 23.221], [10.041, 7.252, 21.144], [7.021, 9.035, 19.399], [8.96, 0.281, 24.804], [7.817, 5.53, 25.231], [10.207, 0.432, 17.588], [10.258, 2.03, 25.173], [5.007, 5.53, 25.179], [2.234, 7.278, 23.413], [6.37, 2.032, 23.704], [3.053, 9.12, 13.651], [0.559, 4.742, 16.841], [3.709, 7.278, 24.805], [3.706, 3.778, 24.804], [4.804, 0.497, 21.112], [10.203, 7.278, 23.213], [5.006, 9.028, 25.176], [1.521, 1.581, 17.687], [2.563, 5.528, 25.225], [8.244, 3.965, 19.592], [6.164, 2.023, 21.531], [8.962, 7.279, 24.804], [7.816, 9.035, 25.23], [3.055, 10.599, 20.141], [9.632, 3.905, 21.119], [0.543, 10.74, 19.52], [4.955, 7.279, 23.22], [10.258, 5.527, 25.17], [4.955, 3.779, 23.221], [2.235, 3.78, 23.408], [10.258, 9.024, 25.172], [0.904, 1.939, 21.539], [8.855, 5.747, 21.237], [8.291, 10.313, 18.168], [9.325, 2.254, 17.791], [9.308, 4.259, 17.96], [0.87, 5.599, 21.61], [7.484, 7.282, 23.42], [5.808, 3.773, 17.057], [5.158, 3.816, 20.983], [5.246, 10.415, 15.362], [5.968, 10.703, 19.512], [6.183, 5.5, 21.626], [5.839, 9.035, 21.466], [0.828, 2.826, 15.016], [0.668, 7.275, 19.456], [2.067, 5.484, 19.747], [3.998, 2.381, 13.463], [3.375, 7.696, 19.965], [2.011, 1.961, 19.823], [2.541, 6.502, 17.764], [8.91, 0.202, 11.85], [2.053, 3.282, 16.817], [0.836, 9.029, 21.561], [8.853, 3.734, 13.685], [10.408, 4.933, 14.464], [2.754, 6.904, 14.058], [1.993, 9.041, 19.289], [7.43, 1.926, 19.192], [3.702, 2.328, 20.939], [2.991, 0.7, 12.582], [2.746, 3.597, 18.682], [5.346, 7.622, 11.592], [7.006, 10.512, 16.229], [7.285, 2.738, 13.933], [2.352, 0.785, 15.004], [3.821, 5.309, 20.911], [3.108, 4.759, 14.544], [10.289, 0.418, 15.63], [4.046, 7.676, 15.714], [3.985, 3.039, 16.179], [10.003, 8.829, 13.267], [5.488, 5.802, 17.1], [3.512, 9.668, 15.598], [0.724, 9.035, 17.541], [1.019, 6.976, 15.283], [7.471, 6.761, 16.427]]}, "notes_on_the_results": {"known_limit": "Where our DFT code holds a lanthanide's 4f shell in the core, it uses pslibrary's PAW files with an added f projector. That projector was set by agreement with VASP, so a repeat in VASP isn't wholly independent. "}, "run_times": ["melt and quench of 2 cells with the learned potential PET-MAD, 64 runs (177 atoms): 2,281 to 5,021 s each on 4 vCPUs (AMD EPYC, Intel Xeon).", "r²SCAN relaxation in our DFT code, 128 runs (177 atoms): 111 to 1,542 s each on 16 vCPUs (AMD EPYC, Intel Xeon).", "HSE06 single point in our DFT code, 4 runs (177 atoms): 526 to 774 s each on 16 vCPUs (AMD EPYC)."]}